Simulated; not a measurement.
{"formula": "MnFe4B2P", "space_group": "I4/mcm", "property": "Bader charges", "method": {"name": "r²SCAN, with Bader's analysis of the density", "program": "our DFT code", "known_error": "In our tests on over 100 crystals, our DFT code's and VASP's mean charges of an element differed by 0.01 e in the median, and by about 0.3 e at most, in perchlorates, where our DFT code's match a calculation with all the electrons."}, "notes": ["A Bader charge is not an oxidation state: in a salt it's usually smaller, and in an alloy it also counts how the atoms share the space.", "Our own script averages the atoms' charges, and gives any maximum of the density on a bond between two like atoms of a non-metal or metalloid to those atoms.", "Electrons between the atoms, as in an electride, count as an atom's unless the density has a maximum there.", "The remaining notes are on the crystal's structure and ground state.", "r²SCAN puts the magnetic metals Cr, Fe and Co too low in energy beside many of their compounds, so one that has been made can seem unstable, most of all where that element is among its competing phases.", "r²SCAN can give a metal moments that are too large, or that the real one lacks, and can choose the wrong order."], "structure": {"cell": {"a": 5.515, "c": 10.255}, "sites": [["Mn", "4c", 0, 0, 0], ["Fe", "16l", 0.1686, 0.6686, 0.1407], ["B", "8h", 0.3829, 0.8829, 0], ["P", "4a", 0, 0, 0.25]], "relaxed_in": "r²SCAN", "starting_structure": "a calculated one from the Materials Project"}, "values": {"mean_charges_e": {"Mn": 0.64, "Fe": 0.44, "B": -0.7, "P": -1.01}, "mean_basin_volumes_Å3": {"Mn": 8.7, "Fe": 9.8, "B": 8.2, "P": 13.9}}, "ground_state": {"method": "r²SCAN", "program": "our DFT code", "energy_above_hull_meV_per_atom": 38, "magnetic_order": "ferromagnetic"}, "run_times": {"this_property": ["Our DFT code, r²SCAN single point with Bader charges (16 atoms, 600 k-points, spin-polarised): 35 s on 16 vCPUs (AMD EPYC)."]}}